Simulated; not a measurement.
{"formula": "KI", "space_group": "Fm-3m", "property": "relaxed structure and ground state", "method": {"name": "PBEsol", "program": "dft", "in_general": "The crystal is relaxed with density functional theory in a plane-wave PAW code, using PBEsol, a GGA functional, with spin. DFT starts from a learned potential's guess (PET-MAD or PET-OMat) where that lies near the starting structure, and from the starting structure too where the guess goes far. A few collinear magnetic orders are tried wherever a moment survives, and the relaxation keeps the starting symmetry unless such an order lowers it. All this is at 0 K, for perfectly ordered crystals, without zero-point energy, spin–orbit coupling, a Hubbard U or long-range dispersion forces.", "caveats": ["Spin–orbit coupling, which is left out, may narrow this gap. In our tests on 207 iodides, pooled over methods from PBE and r²SCAN to hybrids and G₀W₀, it took 0.2 eV off the gap in the median, and up to 0.5."]}, "values": {"volume_Å3_per_atom": 43.01, "density_g_per_cm3": 3.2, "formation_energy_eV_per_atom": -1.47, "band_gap_eV": 3.87, "least_direct_gap_eV": 3.87, "magnetic_order": "none"}, "structure": {"cell": {"a": 7.007}, "sites": [["K", "4a", 0, 0, 0], ["I", "4b", 0.5, 0.5, 0.5]], "relaxed_in": "PBEsol", "starting_structure": "a measured one from the Crystallography Open Database", "before_relaxation": {"space_group": "Fm-3m", "cell": {"a": 7.049}, "sites": [["K", "4a", 0, 0, 0], ["I", "4b", 0.5, 0.5, 0.5]]}}, "measured": ["Measured at an unlisted temperature: a = 7.066 Å (Wyckoff, Crystal Structures, volume 1, 1963; COD 9008654). The relaxed volume is 2.5% smaller.", "The calculation began from the structure of COD 9009735 (the Crystallography Open Database).", "That cell is probably in kX units, and so 0.2% too short, which makes its volume 0.6% too small."], "notes_on_the_results": {"notes": ["Relaxed KI: space group Fm-3m, 2 atoms in the primitive cell, 43.01 Å³ per atom, 3.20 g/cm³", "Neighbours: K has 6 I at 3.50 Å [KI₆ octahedron]. I has 6 K at 3.50 Å.", "Formation energy: −1.470 eV per atom, from bcc K (space group Im-3m) and solid I₂ (space group Cmce).", "Magnetism: no moments survive from a start with parallel spins.", "Band gap (PBEsol): 3.87 eV, direct, at Γ. Spin–orbit coupling, which is left out, may narrow this gap. In our tests on 207 iodides, pooled over methods from PBE and r²SCAN to hybrids and G₀W₀, it took 0.2 eV off the gap in the median, and up to 0.5."]}, "run_times": {"this_calculation": ["PBEsol single point (2 atoms, 5×5×5 k-mesh, spin-polarised): 2 s on 4 vCPUs (Intel Xeon).", "PBEsol relaxation, 2 runs (2 atoms): 2 s (5×5×5 k-mesh, 5 steps) and 2 s (432 k-points, 2 steps) on 4 vCPUs (Intel Xeon).", "PBEsol single point with band energies, 2 runs (2 atoms, 5×5×5 k-mesh): 1 s (bands at 47 k-points) and 1 s (bands at 2 k-points) on 4 vCPUs (Intel Xeon).", "Together these used 32 vCPU-seconds."]}}